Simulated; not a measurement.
{"formula": "SrMg2Ag", "space_group": "Cmcm", "property": "orbital make-up of the electronic states", "method": {"name": "r²SCAN, with Löwdin's projections of the states", "program": "our DFT code", "known_error": "In our tests on 61 crystals, our DFT code and VASP agreed within 0.05 eV on a centre and 1 point on a share nine times in ten, but another choice of orbitals often changes a share by 10 to 60% of itself, and typically moves a centre by 0.1 eV, or by 0.3 for an early metal's d and 0.7 for a metal's p."}, "notes": ["Our DFT code projects the states on free atoms' orbitals, made orthogonal by Löwdin's method, and our own script averages over energy, so counts and shares are approximate.", "A shell's centre is the mean energy of the middle 80% of its filled states, over all its element's atoms, and its marks are the means around their 10% and 90% points. Its count includes its share of the bonds, so a formally empty shell has one too.", "Energies are from the Fermi level, and states are counted down to −12 eV. A shell may have gaps between its marks, so its centre is a mean and needn't be a level. Weight in a distant band can pull a mark far out, and the centre too.", "Densities of states are of both spins, and are converged to about 5%, except beside narrow peaks and in dips. Those at the Fermi level are averaged over about 0.1 eV, so beside a steep edge they take in its tail.", "The empty d shell of Sr is projected on for the shares, and not for the counts.", "The d shell of Sr is wide enough to take in part of the neighbours' states, so its weight at the Fermi level can be too high."], "caution": "Some of these results are doubtful; see the notes after them.", "values": {"filled_shells": {"Ag 4d": {"electrons_per_atom": 9.9, "centre_eV": -5.25, "lower_mark_eV": -5.5, "upper_mark_eV": -5.1}}, "states_at_the_fermi_level_per_eV_per_atom": 0.52, "mean_states_per_eV_per_atom_in_ranges_from_the_fermi_level": {"−1.5 to 0 eV": 0.46, "−0.3 to 0 eV": 0.59, "0 to 0.3 eV": 0.46, "0 to 1.5 eV": 0.46}, "shares_at_the_fermi_level_percent": {"Sr 4d": 40, "Ag 4d": 1, "the rest": 59}, "states_at_the_fermi_level_per_eV_per_atom_of_its_element": {"Sr 4d": 0.82, "Ag 4d": 0.026}}, "structure": {"cell": {"a": 4.491, "b": 11.345, "c": 8.5}, "sites": [["Sr", "4c", 0, 0.0538, 0.25], ["Mg", "8f", 0, 0.3401, 0.0573], ["Ag", "4c", 0, 0.7712, 0.25]], "relaxed_in": "r²SCAN", "starting_structure": "a calculated one from the Materials Cloud three-dimensional crystals database, as copied in the data set Massive Atomic Diversity"}, "ground_state": {"method": "r²SCAN", "program": "our DFT code", "energy_above_hull_meV_per_atom": 0, "magnetic_order": "none"}, "notes_on_the_results": {"notes": ["Within 1.5 eV of the Fermi level the density of states, per eV and atom and averaged over about 0.1 eV, is highest (0.62) at −0.25 eV. It stays above half of that from −1.73 to +1.23 eV. Within 1.5 eV of the Fermi level it is lowest (0.30) at +1.30 eV.", "The rest of the states lies in shells that aren't named, such as most elements' outer s, or in no orbital, as between the atoms. At the Fermi level it is so large that the named shells are a poor description. Most metals' empty p shells aren't projected on, so their neighbours' counts and shares take in part of that weight."]}, "run_times": {"this_property": ["Our DFT code, r²SCAN single point with density of states, 2 runs (8 atoms, 324 k-points, 2,048-point k-mesh for the density of states): 15 to 16 s each on 16 vCPUs (AMD EPYC).", "Of these, the runs added for the analysis of the shells used 4.3 vCPU-minutes.", "Of these, the runs added for the analysis of the Fermi level used 4.0 vCPU-minutes."]}}